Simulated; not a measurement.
{"formula": "Ni4SbAs", "space_group": "Imma", "property": "electric field gradients and quadrupole couplings", "method": {"name": "r²SCAN", "program": "our DFT code", "known_error": "In our tests on 74 crystals, 83 quadrupole couplings of various elements lay typically 10% from the measured ones, and within 25% four times in five, though small ones can be far off."}, "notes": ["The gradients are for atoms at rest. Vzz is the tensor's principal value of largest size. A coupling is the size of eQVzz/h, for the isotope's tabulated quadrupole moment Q (Stone, IAEA, INDC(NDS)-0833, 2021). A site's number counts its element's sites in the structure's order.", "Spin–orbit coupling is left out, which can move the gradients at and beside Sb. In our tests it moved some heavy elements' by next to nothing, and Bi's in Bi₂Se₃ by over half."], "caution": "Some of these results are doubtful; see the notes after them.", "values": {"sites": {"Ni1": {"Vzz_1e21_V_per_m2": 2.13, "asymmetry": 0.33, "isotope": "61Ni", "quadrupole_coupling_size_MHz": 8.33, "highest_NQR_line_MHz": 4.24}, "Ni2": {"Vzz_1e21_V_per_m2": 2.22, "asymmetry": 0.36, "isotope": "61Ni", "quadrupole_coupling_size_MHz": 8.71, "highest_NQR_line_MHz": 4.45}, "Sb": {"Vzz_1e21_V_per_m2": 17.3, "asymmetry": 0.49, "isotope": "121Sb", "quadrupole_coupling_size_MHz": 227, "highest_NQR_line_MHz": 65.2}, "As": {"Vzz_1e21_V_per_m2": -9.96, "asymmetry": 0.93, "Vzz_axis": "along b", "isotope": "75As", "quadrupole_coupling_size_MHz": 74.9, "highest_NQR_line_MHz": 42.5}}}, "structure": {"cell": {"a": 4.059, "b": 14.456, "c": 5.592}, "sites": [["Ni", "8h", 0, 0.0796, 0.3876], ["Ni", "8h", 0, 0.1529, 0.8908], ["Sb", "4e", 0, 0.25, 0.4968], ["As", "4a", 0, 0, 0]], "relaxed_in": "r²SCAN", "starting_structure": "a calculated one from the Alexandria database"}, "ground_state": {"method": "r²SCAN", "program": "our DFT code", "energy_above_hull_meV_per_atom": 115, "magnetic_order": "none"}, "notes_on_the_results": {"notes": ["By Löwdin's projections, As's p orbital along the axis of Vzz holds 1.35 electrons, and the two across it 1.25 each on average. These counts move charge from anions to cations, so they compare only between sites with like neighbours, and to about 0.03 electron. In our tests an imbalance of under 0.2 electron followed the gradient poorly.", "The gradient at Ni1 and Ni2 is less sure than the known error says. In our repeats of gradients over 0.3 × 10²¹ V/m² that passed our other checks, our DFT code's and VASP's sizes differed by over a quarter at 17 of 48 sites of Ni and 12 of 44 of Ir, against 4% of all others.", "At Ni1, Ni2 and Sb, a coarser mesh of k-points may change the gradient by up to a quarter, or by 0.04 × 10²¹ V/m² where it is small.", "Where the asymmetry is near 1, Vzz's sign and axis say little."]}, "run_times": {"this_property": ["Our DFT code, r²SCAN single point with electric field gradients, 2 runs (12 atoms): 22 s (560 k-points) and 53 s (1,296 k-points) on 16 vCPUs (Intel Xeon).", "Our DFT code, r²SCAN single point (12 atoms, 560 k-points): 26 s on 16 vCPUs (Intel Xeon).", "Together these used 27 vCPU-minutes."]}}